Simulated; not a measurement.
{"formula": "MgPd5P2", "space_group": "Immm", "property": "electric field gradients and quadrupole couplings", "method": {"name": "r²SCAN", "program": "dft", "known_error": "In our tests on 74 crystals, 83 quadrupole couplings of various elements lay typically 10% from the measured ones, and within 25% four times in five, though small ones can be far off."}, "notes": ["The gradients are for atoms at rest. Vzz is the tensor's principal value of largest size. A coupling is the size of eQVzz/h, for the isotope's tabulated quadrupole moment Q (Stone, IAEA, INDC(NDS)-0833, 2021). A site's number counts its element's sites in the structure's order."], "caution": "Some of these results are doubtful; see the notes after them.", "structure": {"cell": {"a": 3.774, "b": 5.968, "c": 11.204}, "sites": [["Mg", "2a", 0, 0, 0], ["Pd", "2d", 0.5, 0, 0.5], ["Pd", "8l", 0, 0.2468, 0.3574], ["P", "4j", 0.5, 0, 0.2954]], "relaxed_in": "r²SCAN", "starting_structure": "a calculated one from the Alexandria database"}, "values": {"sites": {"Mg": {"Vzz_1e21_V_per_m2": 1.37, "asymmetry": 0.68, "Vzz_axis": "along c", "isotope": "25Mg", "quadrupole_coupling_size_MHz": 6.57, "highest_NQR_line_MHz": 1.83}, "Pd1": {"Vzz_1e21_V_per_m2": null}, "Pd2": {"Vzz_1e21_V_per_m2": null}, "P": {"Vzz_1e21_V_per_m2": -5.43, "asymmetry": 0.71}}}, "ground_state": {"method": "r²SCAN", "program": "dft", "energy_above_hull_meV_per_atom": 89, "magnetic_order": "none"}, "notes_on_the_results": {"notes": ["In 10²¹ V/m², Vzz comes out as +2.02 (asymmetry 0.38) at Pd1 and −1.9 (asymmetry 0.20) at Pd2. That isn't given as a value, since it's what is left of large parts that cancel, on which our codes have disagreed.", "At P, a coarser mesh of k-points may change the gradient by up to a quarter, or by 0.04 × 10²¹ V/m² where it is small."]}, "run_times": {"this_property": ["r²SCAN single point with electric field gradients, 2 runs (8 atoms): 10 s (1,536 k-points) and 16 s (3,456 k-points) on 16 vCPUs (AMD EPYC)."]}}